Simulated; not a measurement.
{"material": "amorphous Hf₅₂Si₄₈ oxide", "family": "amorphous high-κ oxides", "design": {"base": "Hf", "second": "Si", "second_percent": 48, "third": null, "third_percent": 0, "fourth": null, "fourth_percent": 0, "nitrogen": 0}, "nominal_atomic_percent": {"Hf": 17.33, "O": 66.67, "Si": 16.0}, "method": "One cell of this glass, which learned potentials quenched from the melt and DFT then relaxed. One cell's values scatter about the glass's. Springs kept the hot anions from pairing. So fast a quench leaves more disorder than a real glass has, and the composition may really crystallise or unmix. VASP then calculated the cells in r²SCAN+rVV10 at one k-point, without spin. A cell counts as relaxed if no force is over 0.15 eV/Å. A learned potential proposes how the ions follow a strain or a field, and directions in which it slides are pinned. That can leave one cell's modulus a fifth too high. The moduli are Voigt's averages, an upper bound. Neighbours are counted within 1.32 times the cation's usual distance to its three nearest anions, and their means are over the cations. The mean bond length averages each kind of bond's median. The formation energy is from the elements' crystals and molecules, whose runs had their own cutoff and k-meshes, with no correction. The electrons' responses are plain r²SCAN's. The spectrum is of independent electrons on a finer mesh, with the empty bands raised by HSE06's shift. Tauc's line is fitted where α is 30,000 to 200,000 per cm, and no gap is given where it ends well below the cells' lowest transitions. The index is at 633 nm, from ε∞ in a finite field, with that spectrum's dispersion.", "check_against_measurements": {"summary": "Against measurements on dense films and bulk glasses of oxides and oxynitrides, this method's mean error, and its root-mean-square error in a change, were: density 1% low and 5% (45 cases); Young's modulus 18% low and 21% (29 cases); index 1% high and 3% (34 cases); dielectric constant κ 3% low and 37% (76 cases); Tauc gap 13% low and 23% (31 cases, and 1 with no value). Over amorphous materials of all sorts, they were 1% high and 2% for 50 bond lengths, and 1% high and 13% for 53 coordination numbers. No formation energy or thermal conductivity was compared.", "properties": {"density": {"bar": "met", "least_change_taken_as_resolved": "12%"}, "Young's modulus": {"bar": "missed, with an error in a change of 21% (23% among films), against a bar of 11% and 64% for predicting no change", "least_change_taken_as_resolved": "26%"}, "refractive index": {"bar": "missed, with an error in a change of 4.1% among films, against a bar of 3.5% and 19% for predicting no change", "least_change_taken_as_resolved": "7%"}, "dielectric constant κ": {"bar": "missed, with an error in a change of 37% (45% among films), against a bar of 15% and 90% for predicting no change", "least_change_taken_as_resolved": "57%"}, "Tauc gap": {"bar": "missed, with an error in a change of 23%, against a bar of 9% and 39% for predicting no change", "least_change_taken_as_resolved": "26%"}, "mean bond length": {"bar": "missed, with an error in a change of 2.7% among films, against a bar of 2% and 22% for predicting no change", "least_change_taken_as_resolved": "4%"}, "mean coordination number": {"bar": "missed, with an error in a change of 13% (15% among films), against a bar of 10% and 69% for predicting no change", "least_change_taken_as_resolved": "17%"}}}, "atoms_in_the_cell": {"Hf": 17, "O": 66, "Si": 16}, "density_g_per_cm3": 5.581, "youngs_modulus_gpa": 82.863, "mean_coordination": 4.97, "mean_bond_length_angstrom": 1.892, "formation_energy_ev_per_atom": -3.288, "static_dielectric_constant": 9.082, "refractive_index": 1.767, "tauc_gap_ev": 5.981, "bulk_modulus_gpa": 70.676, "shear_modulus_gpa": 31.758, "electronic_dielectric_constant": 3.057, "hse06_gap_between_levels_at_gamma_ev": 5.634, "failures": [], "structure_from_the_learned_potential": {"cubic_cell_side_angstrom": 11.079, "positions_angstrom": {"Hf": [[0.259, 10.568, 2.994], [2.71, 2.723, 7.814], [7.515, 10.11, 4.196], [5.154, 1.437, 5.32], [8.074, 9.653, 9.629], [6.738, 7.215, 6.726], [3.036, 3.62, 3.081], [3.909, 11.079, 2.817], [7.439, 7.288, 0.912], [8.677, 1.913, 3.364], [10.174, 8.532, 6.757], [2.343, 5.242, 0.173], [11.023, 0.211, 8.416], [9.236, 3.71, 0.592], [2.399, 10.897, 6.396], [8.554, 6.096, 9.175], [4.645, 5.709, 8.74]], "O": [[8.529, 5.517, 0.148], [1.209, 4.77, 7.16], [10.324, 1.909, 7.702], [1.283, 4.973, 2.151], [9.898, 8.048, 4.799], [6.917, 0.907, 3.755], [6.022, 3.092, 5.955], [5.662, 7.247, 2.56], [1.322, 2.533, 3.472], [2.784, 4.438, 4.887], [4.301, 7.594, 9.495], [4.582, 4.813, 2.636], [1.91, 3.223, 9.642], [10.828, 8.774, 2.457], [8.032, 2.179, 1.442], [4.183, 1.986, 3.491], [9.262, 10.956, 3.706], [6.653, 5.813, 8.481], [4.646, 6.95, 6.839], [8.627, 7.769, 10.327], [8.307, 1.274, 6.167], [4.817, 10.31, 9.643], [5.545, 9.74, 3.19], [6.04, 5.948, 0.613], [1.473, 5.991, 9.636], [4.017, 4.868, 10.339], [10.262, 2.34, 5.051], [9.937, 3.763, 2.575], [1.616, 2.253, 6.167], [3.825, 1.694, 9.889], [6.367, 8.698, 10.967], [0.462, 10.026, 6.823], [3.948, 1.344, 6.919], [0.188, 7.153, 7.626], [10.204, 5.097, 8.871], [10.698, 0.42, 10.331], [2.151, 10.38, 2.519], [3.889, 4.245, 7.664], [3.729, 10.985, 4.846], [6.501, 8.68, 8.439], [6.99, 5.595, 5.662], [8.171, 10.972, 0.018], [3.94, 7.933, 4.467], [3.401, 6.606, 1.154], [0.284, 5.1, 4.639], [8.26, 8.237, 2.629], [6.538, 8.249, 4.926], [10.988, 2.961, 0.195], [1.861, 0.63, 8.238], [2.921, 3.318, 0.972], [7.549, 0.106, 8.403], [10.632, 0.932, 1.831], [1.783, 1.137, 0.364], [4.463, 0.287, 0.959], [8.611, 7.265, 7.49], [8.494, 2.588, 10.184], [2.109, 6.788, 5.796], [0.91, 0.305, 4.767], [9.755, 9.614, 8.563], [6.2, 1.455, 10.543], [8.402, 9.773, 6.161], [7.845, 3.477, 4.188], [10.049, 6.29, 2.718], [8.582, 3.78, 6.66], [3.072, 9.078, 6.719], [6.256, 10.888, 5.948]], "Si": [[5.349, 8.237, 3.801], [7.72, 1.439, 11.012], [1.61, 5.259, 5.602], [7.61, 11.046, 6.84], [5.346, 8.767, 9.633], [3.428, 7.692, 6.011], [10.983, 4.971, 3.038], [4.853, 0.588, 10.528], [9.409, 2.405, 6.511], [0.793, 1.946, 4.841], [4.825, 6.071, 1.691], [2.63, 2.34, 10.789], [7.294, 4.02, 5.605], [9.778, 7.813, 3.206], [0.18, 1.377, 0.399], [0.527, 5.755, 8.345]]}}, "structure_relaxed_by_dft": {"cubic_cell_side_angstrom": 11.054, "positions_angstrom": {"Hf": [[0.245, 10.533, 2.973], [2.707, 2.716, 7.801], [7.497, 10.073, 4.175], [5.148, 1.439, 5.292], [8.059, 9.637, 9.616], [6.728, 7.216, 6.722], [3.049, 3.599, 3.07], [3.902, 11.037, 2.793], [7.423, 7.275, 0.917], [8.653, 1.903, 3.362], [10.155, 8.511, 6.763], [2.314, 5.238, 0.193], [11.006, 0.203, 8.404], [9.222, 3.714, 0.598], [2.396, 10.88, 6.374], [8.53, 6.074, 9.168], [4.634, 5.697, 8.747]], "O": [[8.503, 5.517, 0.17], [1.209, 4.725, 7.151], [10.316, 1.901, 7.678], [1.274, 4.979, 2.153], [9.889, 8.036, 4.799], [6.885, 0.896, 3.744], [6.01, 3.09, 5.94], [5.674, 7.206, 2.551], [1.33, 2.514, 3.444], [2.793, 4.403, 4.884], [4.281, 7.587, 9.483], [4.584, 4.793, 2.6], [1.896, 3.239, 9.619], [10.812, 8.73, 2.437], [8.007, 2.184, 1.444], [4.186, 1.97, 3.465], [9.243, 10.925, 3.702], [6.637, 5.799, 8.478], [4.642, 6.932, 6.84], [8.6, 7.756, 10.31], [8.299, 1.259, 6.133], [4.82, 10.31, 9.6], [5.526, 9.698, 3.163], [6.009, 5.968, 0.555], [1.483, 5.982, 9.609], [3.997, 4.853, 10.348], [10.243, 2.33, 5.026], [9.916, 3.741, 2.579], [1.624, 2.223, 6.137], [3.808, 1.714, 9.842], [6.347, 8.697, 10.952], [0.471, 10.003, 6.804], [3.946, 1.347, 6.891], [0.189, 7.111, 7.6], [10.185, 5.066, 8.878], [10.641, 0.456, 10.308], [2.135, 10.367, 2.483], [3.884, 4.241, 7.663], [3.716, 10.962, 4.82], [6.489, 8.665, 8.424], [6.979, 5.6, 5.651], [8.131, 10.948, 0.044], [3.932, 7.892, 4.452], [3.38, 6.618, 1.161], [0.283, 5.07, 4.643], [8.233, 8.246, 2.652], [6.52, 8.23, 4.92], [10.988, 2.991, 0.21], [1.863, 0.635, 8.223], [2.893, 3.31, 0.979], [7.551, 0.113, 8.389], [10.597, 0.952, 1.836], [1.774, 1.129, 0.345], [4.449, 0.312, 0.939], [8.596, 7.25, 7.497], [8.494, 2.588, 10.17], [2.11, 6.756, 5.797], [0.903, 0.283, 4.741], [9.749, 9.582, 8.558], [6.187, 1.49, 10.501], [8.38, 9.732, 6.158], [7.828, 3.482, 4.166], [9.991, 6.261, 2.735], [8.565, 3.772, 6.642], [3.075, 9.06, 6.701], [6.239, 10.862, 5.936]], "Si": [[5.342, 8.198, 3.785], [7.7, 1.446, 10.997], [1.615, 5.226, 5.597], [7.592, 11.017, 6.824], [5.328, 8.76, 9.618], [3.427, 7.666, 6.003], [10.951, 4.953, 3.043], [4.843, 0.614, 10.481], [9.396, 2.398, 6.49], [0.797, 1.926, 4.813], [4.81, 6.06, 1.658], [2.616, 2.346, 10.76], [7.279, 4.024, 5.587], [9.753, 7.794, 3.208], [0.176, 1.396, 0.403], [0.527, 5.718, 8.333]]}}, "run_times": ["melt and quench on the learned potential PET-MAD-S 1.6 (with VASP's single points, to correct its pressure), 4 runs (99 atoms): 6,140 to 6,801 s each on 4 vCPUs (AMD EPYC, Intel Xeon).", "r²SCAN+rVV10 relaxation in VASP, 6 runs (99 to 102 atoms): 337 to 802 s each on 16 vCPUs (AMD EPYC, Intel Xeon).", "r²SCAN response to a field in VASP, 4 runs (99 to 102 atoms): 1,371 to 2,263 s each on 16 vCPUs (AMD EPYC, Intel Xeon).", "r²SCAN+rVV10 force constants in VASP, 4 runs (99 to 102 atoms): 506 to 2,934 s each on 16 vCPUs (AMD EPYC, Intel Xeon).", "r²SCAN+rVV10 elastic constants in VASP, 6 runs (99 to 102 atoms): 778 to 1,465 s each on 16 vCPUs (AMD EPYC, Intel Xeon).", "HSE06 levels in VASP, 4 runs (99 to 102 atoms): 121 to 288 s each on 16 vCPUs (AMD EPYC, Intel Xeon).", "r²SCAN optical spectrum in VASP, 4 runs (99 to 102 atoms): 533 to 899 s each on 16 vCPUs (AMD EPYC, Intel Xeon).", "r²SCAN response to a field in VASP (again, by damped steps, as the Born charges had missed their sum rule) (99 atoms): 1,471 s on 16 vCPUs (Intel Xeon).", "melt and quench on the learned potential PET-MAD-S 1.6, 2 runs (102 atoms): 4,410 to 4,995 s each on 4 vCPUs (AMD EPYC, Intel Xeon)."]}